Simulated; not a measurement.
{"material": "amorphous Sb₄₈Te₅₂", "nominal_atomic_percent": {"Sb": 48.0, "Te": 52.0}, "how_its_cells_were_made": "A learned potential (a NEP) cooled 6 melts of about 100 atoms (starting temperature 1200 K) at 2.1 to 6.3 K/ps, under 0.3 GPa, and another, PET-MAD, annealed them. VASP, in r²SCAN+rVV10 without spin, then relaxed each glass's atoms and volume at 0 K. The melts were cooled under a load, which was chosen to bring six trial glasses near their measured densities. So fast a quench leaves more disorder than a real glass has, and the composition may really crystallise or unmix.", "remarks": ["Some of these results are doubtful; see the notes after them."], "cell": "Number 4 of 5. One cell's values scatter about the glass's.", "atoms_in_the_cell": {"Sb": 48, "Te": 52}, "structure": {"method": "A learned potential's quench, last relaxed in r²SCAN+rVV10 by our DFT code.", "cubic_cell_side_angstrom": 15.302, "positions_angstrom": {"Sb": [[5.6, 14.96, 13.36], [9.64, 10.48, 5.7], [6.2, 0.86, 2.28], [0.03, 8.14, 5.45], [6.86, 12.42, 7.71], [14.86, 9.64, 8.89], [12.44, 4.19, 0.59], [10.18, 14.68, 8.57], [1.23, 2.7, 7.73], [13.29, 13.94, 11.07], [1.75, 0.24, 6.39], [6.29, 13.27, 2.41], [10.08, 4.49, 8.72], [0.18, 11.61, 10.89], [8.99, 12.55, 0.53], [0.22, 0.88, 14.39], [8.91, 1.85, 14.62], [1.97, 7.97, 8.66], [4.37, 14.36, 6.85], [8.32, 10.65, 12.09], [13.66, 5.57, 7.65], [0.14, 6.35, 3.17], [7.74, 6.9, 1.59], [3.19, 2.54, 4.16], [2.0, 10.05, 4.6], [10.3, 6.68, 12.84], [14.27, 7.93, 11.2], [13.49, 12.03, 0.74], [12.4, 3.36, 3.93], [5.75, 7.12, 5.29], [2.72, 2.17, 10.91], [2.79, 11.15, 12.15], [1.61, 13.82, 3.48], [4.33, 8.97, 1.14], [0.62, 5.94, 14.57], [12.93, 9.16, 4.27], [4.32, 13.39, 0.26], [8.23, 9.94, 14.87], [1.52, 14.6, 9.14], [4.16, 4.55, 2.15], [5.94, 4.83, 7.18], [11.25, 10.51, 12.34], [6.27, 8.41, 9.11], [11.22, 13.52, 3.86], [9.21, 1.77, 5.31], [5.86, 4.11, 11.96], [12.29, 2.91, 11.97], [2.8, 12.19, 8.16]], "Te": [[0.42, 8.18, 0.99], [4.23, 12.82, 4.45], [0.09, 13.33, 14.27], [12.11, 1.56, 14.55], [5.51, 1.88, 10.3], [13.28, 5.66, 13.5], [9.1, 0.97, 2.02], [7.69, 14.14, 9.76], [10.72, 11.06, 2.42], [4.59, 9.26, 6.86], [2.95, 4.46, 6.43], [8.76, 10.41, 8.42], [0.44, 5.57, 9.51], [3.05, 8.44, 11.29], [14.87, 3.95, 5.53], [0.61, 12.01, 6.04], [5.71, 1.52, 5.02], [4.79, 5.91, 9.5], [11.52, 7.94, 10.46], [8.38, 13.58, 5.63], [7.87, 7.86, 11.77], [10.06, 4.49, 4.91], [4.65, 12.5, 10.56], [12.56, 6.43, 2.84], [5.35, 10.84, 14.38], [9.4, 4.79, 15.24], [11.91, 0.95, 5.59], [0.17, 3.79, 1.0], [12.65, 3.16, 8.77], [2.51, 0.04, 12.82], [13.57, 14.32, 2.4], [8.62, 2.14, 8.08], [1.51, 11.32, 2.02], [14.6, 10.09, 13.12], [6.5, 9.39, 2.87], [14.14, 14.6, 8.44], [12.19, 11.78, 5.94], [8.04, 6.9, 7.46], [11.45, 12.2, 9.77], [10.94, 0.42, 11.18], [3.32, 6.82, 3.59], [8.32, 14.27, 13.43], [5.96, 2.31, 14.47], [9.17, 4.16, 11.35], [11.27, 8.15, 6.28], [11.42, 12.91, 14.22], [6.78, 4.68, 3.19], [3.03, 4.37, 12.62], [2.89, 0.48, 1.73], [5.62, 6.8, 15.06], [14.85, 1.67, 11.73], [11.06, 8.85, 14.76]]}}, "density": {"method": "The volume that VASP's r²SCAN+rVV10 gave after the learned potential's quench.", "known_error": "It was about 4% under the measured density in 32 chalcogenide glasses and films.", "g_per_cm3": 5.78}, "thermal_conductivity": {"method": "Calculated by the harmonic theory of Allen and Feldman, in r²SCAN+rVV10 without spin, by our plane-wave PAW DFT code. That relaxed the cell's atoms again at its volume, to 0.003 eV/Å, and found its force constants by perturbation theory, at 300 eV and Γ. They were interpolated to 4×4×4 wavevectors. The long-ranged forces of the Born charges are left out in this cell, where the filled and empty levels at that k-point, which may be a defect's, lie within 0.5 eV, and the levels there are smeared by 0.05 eV. A mode's diffusivity sums its couplings to the others by the heat flux, and we gave that sum's delta function a Gaussian's standard deviation of 0.26 meV, which is four spacings of the lower half of the modes. The modes have Bose–Einstein statistics, and the structure is frozen at every temperature. Anharmonicity, the long free paths of sound waves, any electrons' heat and a film's interfaces are left out.", "known_error": "It usually reads low, and it failed its check on changes. For about 35 chalcogenide glasses and films at room temperature, it gave a median of about 0.75 of the measured value, and 0.6 to 1.15 for eight in ten. Most bulk selenides read about 0.7, as did Ge₂Sb₂Te₅, the best-measured film, while one laboratory's films and two Te-rich glasses mostly read high. It followed the changes among bulk Ge–Ga–Se glasses, but among like tellurides it did worse than assuming none. Other temperatures are unchecked, and many such glasses soften or crystallise below 600 K.", "cautions": ["Some of these results are doubtful; see the notes after them."], "at_300_k_w_per_m_k": 0.161, "along_x_y_and_z_at_300_k_w_per_m_k": [0.176, 0.163, 0.145], "by_temperature_w_per_m_k": {"100 K": 0.151, "150 K": 0.157, "200 K": 0.16, "250 K": 0.161, "300 K": 0.161, "400 K": 0.162, "500 K": 0.162, "600 K": 0.162}, "notes_on_the_results": {"cautions": ["In this cell, some interpolated modes away from Γ are imaginary, and are left out."]}}, "notes_on_the_results": {"remarks": ["5 of the 6 melts showed Bragg peaks at first, and ended amorphous only when cooled again, faster.", "1 of the 6 melts ended with crystallites or stacked layers, and is left out."]}, "run_times": ["r²SCAN+rVV10 relaxation, perturbation theory and Allen–Feldman sums in our DFT code (100 atoms): 3,213 s on 16 vCPUs (AMD EPYC)."]}